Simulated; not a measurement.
{"formula": "Ca(SCN)2·2H2O", "space_group": "Pnma", "property": "dielectric response", "method": {"name": "r²SCAN perturbation theory for the field, and r²SCAN+rVV10 finite displacements for the vibrations, at 0 K", "program": "dft"}, "notes": ["Harmonic stretches of bonds to H lie several per cent above the real ones.", "Any group that turns in the real crystal, and would add to the static permittivity, is held here in one orientation.", "The indices and the reflectance, at normal incidence, hold well below the gap and above the vibrations, and the polarisability is by Clausius and Mossotti's relation. A single permittivity is a mean over directions, and the single index and the reflectance follow from the mean electronic permittivity. The principal indices are listed lowest first, and the birefringence is their spread.", "Tensors have x along a and y in the plane of a and b, and a Born tensor is that of the atom at its site's listed position, with a row for each direction of the field. An element's sites are numbered in the structure's order.", "The listed frequencies are harmonic, at Γ and transverse, with each degenerate set given once. Stability away from Γ wasn't calculated.", "The remaining notes are on the crystal's structure and ground state.", "The gap in r²SCAN+rVV10 is typically 20 to 30% too narrow, by our tests."], "caution": "Some of these results are doubtful; see the notes after them.", "structure": {"cell": {"a": 12.594, "b": 7.725, "c": 7.245}, "sites": [["Ca", "4c", 0.0456, 0.25, 0.0387], ["C", "4c", 0.1135, 0.25, 0.5727], ["C", "4c", 0.3679, 0.25, 0.0826], ["O", "8d", 0.103, 0.5523, 0.0662], ["N", "4c", 0.0644, 0.25, 0.7101], ["N", "4c", 0.4268, 0.25, 0.2074], ["H", "8d", 0.124, 0.5836, 0.1921], ["H", "8d", 0.1664, 0.5793, -0.0069], ["S", "4c", 0.1872, 0.25, 0.3868], ["S", "4c", 0.2823, 0.25, 0.9128]], "relaxed_in": "r²SCAN+rVV10", "starting_structure": "a measured one from the Crystallography Open Database"}, "values": {"static_permittivity": 6.18, "electronic_permittivity": 2.89, "ionic_permittivity": 3.3, "refractive_index": 1.7, "principal_refractive_indices": [1.548, 1.723, 1.815], "birefringence": 0.267, "reflectance_below_the_gap": 0.067, "electronic_polarisability_Å3_per_formula_unit": 16.2, "static_permittivity_tensor": [[6.12, 0, 0], [0, 6.85, 0], [0, 0, 5.58]], "electronic_permittivity_tensor": [[2.97, 0, 0], [0, 2.4, 0], [0, 0, 3.29]], "born_charges_e": [{"site": "Ca", "mean": 2.73, "tensor": [[2.86, 0, -0.58], [0, 2.14, 0], [0.3, 0, 3.18]]}, {"site": "C1", "mean": 0.77, "tensor": [[0.76, 0, -0.97], [0, -0.04, 0], [-1.18, 0, 1.61]]}, {"site": "C2", "mean": 0.76, "tensor": [[0.94, 0, 1.05], [0, -0.04, 0], [1.17, 0, 1.39]]}, {"site": "O", "mean": -1.28, "tensor": [[-1.21, -0.03, 0.23], [-0.11, -1.26, -0.03], [-0.21, -0.02, -1.35]]}, {"site": "N1", "mean": -1.25, "tensor": [[-1.11, 0, 0.69], [0, -0.44, 0], [0.59, 0, -2.19]]}, {"site": "N2", "mean": -1.22, "tensor": [[-1.41, 0, -0.84], [0, -0.41, 0], [-0.82, 0, -1.84]]}, {"site": "H1", "mean": 0.61, "tensor": [[0.36, 0.02, 0.08], [0.08, 0.57, 0.24], [0.22, 0.23, 0.89]]}, {"site": "H2", "mean": 0.59, "tensor": [[0.75, 0.17, -0.35], [0.2, 0.57, -0.14], [-0.06, -0.09, 0.46]]}, {"site": "S1", "mean": -0.82, "tensor": [[-0.91, 0, 0.16], [0, -0.48, 0], [0.21, 0, -1.07]]}, {"site": "S2", "mean": -0.83, "tensor": [[-0.94, 0, -0.25], [0, -0.49, 0], [-0.15, 0, -1.06]]}], "infrared_active_frequencies_cm-1": [68, 82, 82, 99, 107, 113, 116, 122, 126, 133, 138, 158, 174, 186, 192, 198, 202, 204, 212, 219, 261, 263, 271, 276, 282, 306, 311, 462, 472, 473, 482, 492, 492, 496, 527, 540, 565, 630, 643, 652, 742, 787, 806, 807, 810, 810, 1619, 1631, 1633, 2133, 2138, 2160, 2163, 3461, 3479, 3485, 3489, 3502, 3510], "permittivity_that_each_adds": [0.01, 0.12, 0.08, 1.03, 0.0, 0.0, 0.09, 0.39, 0.06, 0.11, 0.09, 0.09, 0.03, 0.1, 0.04, 0.01, 0.01, 0.02, 0.0, 0.06, 0.27, 0.08, 0.02, 0.0, 0.08, 0.03, 0.0, 0.0, 0.0, 0.0, 0.03, 0.0, 0.0, 0.01, 0.03, 0.05, 0.0, 0.24, 0.0, 0.0, 0.0, 0.0, 0.0, 0.0, 0.0, 0.0, 0.0, 0.01, 0.01, 0.0, 0.0, 0.01, 0.02, 0.0, 0.0, 0.01, 0.0, 0.01, 0.0], "other_optical_frequencies_cm-1": [15, 26, 42, 46, 47, 64, 71, 72, 85, 90, 91, 102, 104, 110, 114, 115, 123, 123, 124, 140, 140, 143, 147, 164, 165, 177, 178, 181, 185, 187, 188, 195, 211, 214, 222, 225, 226, 255, 260, 265, 272, 282, 303, 307, 317, 317, 448, 457, 458, 466, 466, 466, 469, 472, 479, 487, 488, 490, 494, 508, 510, 560, 565, 569, 632, 633, 635, 643, 650, 741, 763, 805, 807, 809, 812, 1617, 1620, 1622, 1630, 1642, 2134, 2136, 2154, 2165, 3464, 3465, 3467, 3484, 3488, 3489, 3489, 3497, 3500, 3521], "highest_polar_longitudinal_frequency_cm-1": 3524}, "ground_state": {"method": "r²SCAN+rVV10", "program": "dft", "energy_above_hull_meV_per_atom": 145, "magnetic_order": "none"}, "notes_on_the_results": {"notes": ["Of the 3.30 that the ions add to the mean permittivity, 1.03 comes from the vibration at 99 cm⁻¹ (kinetic energy 40% Ca, 23% S and 17% O), 0.39 from that at 122 cm⁻¹ (28% N, 28% S, 17% C, 13% O and 11% Ca) and 0.27 from that at 261 cm⁻¹ (52% Ca, 17% N and 13% S). The lowest vibration that adds 0.1 or more is at 82 cm⁻¹ (33% Ca, 29% S, 16% O and 11% N), and adds 0.12. The polar vibrations' mean frequency, weighted by what each adds and taken over inverse squares, is 127 cm⁻¹.", "The lowest optical vibration's kinetic energy is 59% N, 27% C and 12% S, and the highest one's 93% H.", "The lowest frequency is too near zero to tell whether the crystal would distort, since for such a vibration a real one under 20 cm⁻¹ can't be told from an imaginary one.", "The structure's symmetry forbids piezoelectricity."], "on_the_method": {"known_error": "In our tests against measurements, in r²SCAN, electronic permittivities of main-group and closed-shell compounds were typically 4% too high (65 crystals), and static ones under 20 were 4% off (85, mostly measured at room temperature), but no tested crystal was molecular or hydrogen-bonded."}}, "run_times": {"this_property": ["r²SCAN+rVV10 finite-difference Γ-point phonons with their ground state (52 atoms, 18 k-points): 8.0 min on 16 vCPUs (Intel Xeon).", "r²SCAN DFPT permittivity and Born charges with their ground state (52 atoms, 18 k-points, further k-points of its own for the field's response): 35 s on 16 vCPUs (Intel Xeon).", "Together these used 2.3 vCPU-hours."]}}